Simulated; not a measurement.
{"formula": "Co3CrS4", "space_group": "P-43m", "property": "magnetic moments under pressure", "method": {"name": "r²SCAN, from cells of slightly less and more volume with the shape and atoms relaxed, at 0 K", "program": "dft", "known_error": "In our tests of r²SCAN on three strongly magnetic metals, the net moment's fall with pressure was within 12% of the measured one in two of them, but three times too small in YFe₂, and in 29 crystals whose d ln m/d ln V was 1 or more, another meta-GGA found no magnetic order in half, and typically differed by a factor of two in the rest."}, "notes": ["The remaining notes are on the crystal's structure and ground state.", "r²SCAN can give a metal moments that are too large, or that the real one lacks, and can choose the wrong order.", "r²SCAN puts the magnetic metals Cr, Fe and Co too low in energy beside many of their compounds, so this crystal's energy above the hull may be too high."], "caution": "Some of these results are doubtful; see the notes after them.", "values": {"hydrostatic_bulk_modulus_GPa": 45.5}, "structure": {"cell": {"a": 5.26}, "sites": [["Co", "3c", 0, 0.5, 0.5], ["Cr", "1b", 0.5, 0.5, 0.5], ["S", "4e", 0.2561, 0.2561, 0.2561]], "relaxed_in": "r²SCAN", "starting_structure": "a calculated one from the Alexandria database"}, "ground_state": {"method": "r²SCAN", "program": "dft", "energy_above_hull_meV_per_atom": 139, "magnetic_order": "antiferromagnetic"}, "notes_on_the_results": {"notes": ["With 2% less and more volume (steps of 0.02 in ln V), and the shape and atoms relaxed, in the same magnetic order, the pressure changes by +0.95 and −0.87 GPa, which is a bulk modulus of 45.5 GPa.", "The integral of the spin density's size, which is 1.13 μB per atom, changes by −1.98% when squeezed and by +1.87% when stretched, so d ln m/d ln V is 0.96.", "Its elastic constants didn't settle whether the structure is mechanically stable, and these results are for it with its symmetry kept.", "The remaining notes are on the crystal's structure and ground state.", "In its magnetic order, a distortion strains the crystal by up to 1.5% and shifts atoms by up to 0.03 Å, which is averaged out in the structure that is given.", "The ground state's bands, in r²SCAN, touch or overlap only slightly, and that functional can close a real gap."]}, "run_times": {"this_property": ["r²SCAN relaxation in a fixed cell, 6 runs (16 atoms, 300 k-points, spin-polarised): from 28 s (1 step) to 66 s (5 steps) on 16 vCPUs (AMD EPYC), summing to 4.7 min."]}}